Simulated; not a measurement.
{"series": "Loss of H from MH2(OEt) as a radical, in the gas", "what_changes": "the central atom, M", "about": "These values are gathered from the members' own records, and the series may have further members that aren't given here. A pair of members is compared in the methods that have both. The methods disagree on it if two put it in opposite orders, each by more than any stated margin, and it's otherwise too close to tell if one is within that margin. Signs are counted likewise. A percentage is null where the mean size is within the margin. Agreement between methods doesn't show that they're right.", "quantities": [{"quantity": "the reaction's enthalpy at 298 K, in kJ/mol", "methods_and_checks": ["Single points, in Gaussian bases, on PBE0-D3(BJ) structures, with shared vibrational and spin–orbit terms. CCSD(T) is in a triple-zeta basis, with MP2's correction to quadruple zeta. A member may never have been made. The check that follows covers only the members that are marked as within it. On 36 measured main-group bond enthalpies (nearly all to H, halogens or alkyls, and none of them to Ga or In), ωB97M-V is off by a mean of 10 kJ/mol (3.1%), and passes the marks that were set beforehand."], "members": [{"member": "BH2(OEt)", "ωB97M-V": 439.3, "PBE0-D3(BJ)": 417.3, "r²SCAN-D4": 414.3, "ωB97M(2)": 436.3, "CCSD(T)": 435.0}, {"member": "AlH2(OEt)", "ωB97M-V": 360.1, "PBE0-D3(BJ)": 332.6, "r²SCAN-D4": 335.9, "ωB97M(2)": 355.6, "CCSD(T)": 355.6}, {"member": "GaH2(OEt)", "ωB97M-V": 332.4, "PBE0-D3(BJ)": 318.1, "r²SCAN-D4": 320.3, "ωB97M(2)": 334.0, "CCSD(T)": 338.1}, {"member": "InH2(OEt)", "ωB97M-V": 295.5, "PBE0-D3(BJ)": 277.8, "r²SCAN-D4": 277.4, "ωB97M(2)": 292.7, "CCSD(T)": 293.6}], "agreement": {"margin": 4.0, "all methods": {"on_each_member's_sign": {"agree": 4, "disagree": 0}, "on_each_pair's_order": {"agree": 6, "disagree": 0}}, "PBE0-D3(BJ) against ωB97M-V": {"on_each_member's_sign": {"agree": 4, "disagree": 0}, "on_each_pair's_order": {"agree": 6, "disagree": 0}, "mean_difference": -20.4, "mean_absolute_difference_as_percent_of_the_mean_size": 5.7, "mean_absolute_difference_in_changes_between_members_as_percent_of_their_mean_size": 9.6}, "r²SCAN-D4 against ωB97M-V": {"on_each_member's_sign": {"agree": 4, "disagree": 0}, "on_each_pair's_order": {"agree": 6, "disagree": 0}, "mean_difference": -19.9, "mean_absolute_difference_as_percent_of_the_mean_size": 5.6, "mean_absolute_difference_in_changes_between_members_as_percent_of_their_mean_size": 9.8}, "ωB97M(2) against ωB97M-V": {"on_each_member's_sign": {"agree": 4, "disagree": 0}, "on_each_pair's_order": {"agree": 6, "disagree": 0}, "mean_difference": -2.17, "mean_absolute_difference_as_percent_of_the_mean_size": 0.8, "mean_absolute_difference_in_changes_between_members_as_percent_of_their_mean_size": 4.0}, "CCSD(T) against ωB97M-V": {"on_each_member's_sign": {"agree": 4, "disagree": 0}, "on_each_pair's_order": {"agree": 6, "disagree": 0}, "mean_difference": -1.25, "mean_absolute_difference_as_percent_of_the_mean_size": 1.1, "mean_absolute_difference_in_changes_between_members_as_percent_of_their_mean_size": 7.2}}}, {"quantity": "the length of the bond that breaks, in Å", "methods_and_checks": ["Relaxed in PBE0-D3(BJ), in the DFT code. On 33 measured gas-phase bond lengths, PBE0-D3(BJ) is off by a mean of 0.009 Å (0.5%), and passes the marks that were set beforehand."], "members": [{"member": "BH2(OEt)", "PBE0-D3(BJ)": 1.203}, {"member": "AlH2(OEt)", "PBE0-D3(BJ)": 1.584}, {"member": "GaH2(OEt)", "PBE0-D3(BJ)": 1.55}, {"member": "InH2(OEt)", "PBE0-D3(BJ)": 1.715}]}]}